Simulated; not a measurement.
{"material": "amorphous Ga₁₇In₁₃Te₇₀", "family": "selector and phase-change alloys", "design": {"base": "Te", "second": "In", "second_percent": 13, "third": "Ga", "third_percent": 17, "fourth": null, "fourth_percent": 0}, "nominal_atomic_percent": {"Ga": 17.0, "In": 13.0, "Te": 70.0}, "method": "One cell of this glass, which learned potentials quenched from the melt and DFT then relaxed. One cell's values scatter about the glass's. The melts were cooled under a load, which was chosen to bring six trial glasses near their measured densities. So fast a quench leaves more disorder than a real glass has, and the composition may really crystallise or unmix. VASP then calculated the cells in r²SCAN+rVV10 at one k-point, without spin. A cell counts as relaxed if no force is over 0.15 eV/Å. A learned potential proposes how the ions follow a strain or a field, and directions in which it slides are pinned. That can leave one cell's modulus a fifth too high. The moduli are Voigt's averages, an upper bound. Neighbours are counted within 0.4 Å of the sum of their covalent radii but not across four-membered rings, and their means are over the atoms. The mean bond length averages each kind of bond's median. The formation energy is from the elements' crystals and molecules, whose runs had their own cutoff and k-meshes, with no correction. The electrons' responses are plain r²SCAN's. The spectrum is of independent electrons on a finer mesh, with the empty bands raised by HSE06's shift. Tauc's line is fitted where α is 100,000 to 400,000 per cm. The index is at 1550 nm, from that spectrum alone. The index leaves out the defects' absorption, below the Tauc gap or under 0.25 eV in r²SCAN. A nearly gapless cell's index can be a fifth from the others'.", "check_against_measurements": {"summary": "Against measurements on chalcogenide films and glasses, this method's mean error, and its root-mean-square error in a change, were: density 3% low and 4% (32 cases, and 1 with no value); Young's modulus 14% low and 20% (32 cases); index 7% high and 11% (18 cases); dielectric constant κ 4% high and 24% (8 cases, and 2 with no value); Tauc gap 22% low and 29% (27 cases). Over amorphous materials of all sorts, they were 1% high and 2% for 50 bond lengths, and 1% high and 13% for 53 coordination numbers. Between like materials the Tauc gap did no better than predicting no change. There were too few cases to judge dielectric constant κ. No formation energy or thermal conductivity was compared.", "properties": {"density": {"bar": "met", "least_change_taken_as_resolved": "10%"}, "Young's modulus": {"bar": "missed, with an error in a change of 20%, against a bar of 13% and 44% for predicting no change", "least_change_taken_as_resolved": "22%"}, "refractive index": {"bar": "missed, with an error in a change of 11%, against a bar of 3.5% and 22% for predicting no change", "least_change_taken_as_resolved": "13%"}, "mean bond length": {"bar": "missed, with an error in a change of 2.7% among films, against a bar of 2% and 22% for predicting no change", "least_change_taken_as_resolved": "4%"}, "mean coordination number": {"bar": "missed, with an error in a change of 13% (15% among films), against a bar of 10% and 69% for predicting no change", "least_change_taken_as_resolved": "17%"}}, "failed": {"Tauc gap, between like materials": "an error in a change of 29%, against a bar of 9% and 24% for predicting no change"}}, "atoms_in_the_cell": {"Ga": 17, "In": 13, "Te": 70}, "density_g_per_cm3": 5.629, "youngs_modulus_gpa": 25.576, "mean_coordination": 3.06, "mean_bond_length_angstrom": 2.788, "formation_energy_ev_per_atom": -0.202, "bulk_modulus_gpa": 19.206, "shear_modulus_gpa": 10.006, "failures": [], "structure_from_the_learned_potential": {"cubic_cell_side_angstrom": 15.051, "positions_angstrom": {"Ga": [[2.65, 2.033, 11.418], [2.579, 9.267, 9.268], [9.584, 6.764, 7.023], [3.244, 5.079, 3.21], [4.722, 9.026, 14.457], [10.489, 7.498, 14.529], [3.425, 9.126, 2.352], [10.78, 6.238, 3.52], [5.453, 11.352, 4.796], [3.622, 12.032, 8.158], [11.385, 13.737, 6.201], [13.854, 13.27, 12.434], [8.315, 3.277, 5.246], [13.566, 11.575, 4.682], [3.464, 0.932, 7.986], [6.554, 10.527, 8.0], [11.26, 5.285, 10.212]], "In": [[1.432, 15.033, 14.971], [10.334, 1.738, 11.891], [4.931, 12.757, 1.407], [8.335, 14.808, 4.158], [14.359, 7.687, 10.372], [8.051, 2.288, 1.36], [10.139, 11.298, 12.596], [3.119, 3.712, 14.843], [7.804, 10.328, 0.257], [12.039, 9.956, 1.312], [3.933, 7.156, 6.128], [1.604, 2.739, 5.242], [13.831, 4.263, 7.501]], "Te": [[13.407, 3.777, 10.514], [1.362, 12.902, 13.119], [12.481, 12.604, 8.302], [12.158, 1.994, 14.017], [5.698, 0.897, 9.462], [3.836, 0.275, 1.396], [2.155, 8.868, 0.056], [3.804, 14.669, 11.342], [1.464, 3.485, 2.13], [12.472, 14.325, 14.473], [9.878, 8.22, 1.986], [4.869, 5.446, 1.215], [7.726, 2.761, 7.803], [8.06, 14.823, 0.054], [8.515, 12.584, 10.724], [11.146, 12.22, 4.096], [2.848, 6.68, 8.742], [10.855, 2.721, 4.733], [5.497, 11.563, 13.958], [14.497, 4.506, 4.749], [9.009, 10.48, 8.777], [4.173, 4.376, 5.536], [13.523, 10.391, 7.101], [11.595, 7.828, 10.348], [2.161, 7.458, 3.936], [0.94, 2.335, 13.378], [14.37, 9.83, 2.899], [12.038, 4.617, 1.829], [8.008, 0.161, 12.379], [5.743, 12.913, 6.899], [2.129, 13.915, 9.153], [14.332, 14.106, 1.694], [0.198, 13.578, 4.803], [7.998, 7.284, 9.034], [10.167, 11.955, 0.373], [9.191, 4.343, 11.519], [12.706, 7.226, 5.014], [5.606, 7.291, 12.719], [7.273, 12.339, 3.08], [1.993, 2.871, 9.013], [8.384, 5.902, 4.741], [14.083, 0.161, 10.755], [6.156, 8.989, 5.846], [10.741, 8.944, 6.144], [7.716, 4.895, 0.481], [12.79, 10.964, 11.887], [8.764, 8.735, 12.995], [14.073, 6.29, 0.971], [14.972, 5.478, 11.959], [0.475, 11.487, 0.698], [13.035, 8.267, 14.232], [4.891, 3.497, 11.509], [9.045, 14.648, 6.84], [6.346, 5.149, 8.345], [0.215, 6.89, 7.757], [10.396, 1.013, 2.531], [4.959, 1.739, 13.968], [6.555, 1.976, 3.747], [1.074, 9.61, 11.295], [3.43, 0.589, 5.443], [11.603, 0.639, 9.63], [6.034, 8.623, 1.785], [14.824, 1.508, 7.381], [10.492, 4.847, 14.271], [4.816, 10.501, 10.014], [10.951, 4.568, 7.656], [3.29, 5.688, 12.527], [3.213, 11.544, 3.407], [13.167, 0.451, 5.161], [1.977, 10.4, 6.957]]}}, "structure_relaxed_by_dft": {"cubic_cell_side_angstrom": 15.074, "positions_angstrom": {"Ga": [[2.481, 2.007, 11.531], [2.726, 9.362, 9.244], [9.39, 6.741, 6.877], [3.316, 5.092, 3.297], [4.716, 9.033, 14.48], [10.478, 7.49, 14.496], [3.472, 9.153, 2.409], [10.75, 6.112, 3.515], [5.541, 11.433, 4.854], [3.82, 12.079, 8.203], [11.586, 13.754, 6.2], [13.761, 13.286, 12.423], [8.283, 3.165, 5.316], [13.673, 11.533, 4.714], [3.375, 0.897, 8.139], [6.733, 10.577, 8.035], [11.222, 5.357, 10.119]], "In": [[1.319, 15.063, 15.054], [10.259, 1.768, 11.883], [5.029, 12.865, 1.395], [8.44, 14.787, 4.195], [14.435, 7.756, 10.282], [7.983, 2.206, 1.391], [10.1, 11.3, 12.596], [2.995, 3.749, 14.911], [7.857, 10.254, 0.332], [12.056, 9.928, 1.26], [4.113, 7.268, 6.162], [1.614, 2.833, 5.367], [13.839, 4.315, 7.524]], "Te": [[13.356, 3.822, 10.501], [1.268, 12.98, 13.148], [13.018, 12.794, 8.183], [12.077, 1.995, 14.022], [5.575, 0.869, 9.679], [3.711, 0.265, 1.519], [2.173, 8.884, 0.117], [3.697, 14.669, 11.521], [1.455, 3.542, 2.234], [12.297, 14.322, 14.392], [9.926, 8.156, 1.957], [4.934, 5.35, 1.252], [7.831, 2.613, 7.882], [7.949, 14.759, 0.068], [8.552, 12.641, 10.69], [11.256, 12.221, 4.119], [3.052, 6.762, 8.802], [10.867, 2.712, 4.739], [5.563, 11.551, 14.01], [14.512, 4.647, 4.766], [9.185, 10.568, 8.812], [4.27, 4.434, 5.643], [13.614, 10.381, 7.041], [11.648, 7.899, 10.068], [2.239, 7.494, 4.032], [0.775, 2.335, 13.487], [14.405, 9.809, 2.829], [12.093, 4.602, 1.757], [7.937, 0.227, 12.457], [5.91, 13.02, 6.937], [2.136, 13.801, 9.264], [14.211, 14.01, 1.703], [0.24, 13.663, 4.538], [7.857, 7.196, 8.96], [10.191, 11.943, 0.367], [9.169, 4.435, 11.513], [12.561, 7.324, 4.996], [5.503, 7.244, 12.743], [7.354, 12.363, 3.084], [1.875, 2.851, 9.106], [8.257, 5.733, 4.641], [14.011, 0.198, 10.767], [6.361, 9.071, 5.832], [10.417, 8.888, 5.902], [7.788, 4.814, 0.426], [12.76, 10.92, 11.888], [8.732, 8.749, 12.986], [14.034, 6.372, 0.947], [14.802, 5.574, 12.03], [0.47, 11.519, 0.721], [13.01, 8.33, 14.114], [4.779, 3.425, 11.621], [9.24, 14.688, 6.861], [6.32, 4.887, 8.538], [0.446, 6.872, 7.774], [10.421, 1.047, 2.521], [4.843, 1.73, 14.095], [6.537, 1.835, 3.815], [1.102, 9.727, 11.195], [3.421, 0.61, 5.598], [11.579, 0.79, 9.589], [6.039, 8.542, 1.783], [14.843, 1.506, 7.345], [10.489, 4.833, 14.197], [4.999, 10.507, 10.059], [10.931, 4.654, 7.57], [3.163, 5.696, 12.586], [3.32, 11.603, 3.418], [13.277, 0.545, 5.029], [2.289, 10.457, 6.894]]}}, "run_times": ["melt and quench on a learned NEP in LAMMPS, and an anneal on PET-MAD-S 1.6, 6 runs (100 atoms): 889 to 1,041 s each on 4 vCPUs (AMD EPYC).", "r²SCAN+rVV10 relaxation in VASP, 6 runs (100 atoms): 499 to 2,018 s each on 16 vCPUs (AMD EPYC, Intel Xeon).", "r²SCAN response to a field in VASP, 2 runs (100 atoms): 1,832 to 3,787 s each on 16 vCPUs (AMD EPYC, Intel Xeon).", "r²SCAN+rVV10 force constants in VASP, 2 runs (100 atoms): 679 to 858 s each on 16 vCPUs (AMD EPYC).", "r²SCAN+rVV10 elastic constants in VASP, 6 runs (100 atoms): 891 to 2,011 s each on 16 vCPUs (AMD EPYC, Intel Xeon).", "HSE06 levels in VASP, 4 runs (100 atoms): 187 to 276 s each on 16 vCPUs (AMD EPYC).", "r²SCAN optical spectrum in VASP, 4 runs (100 atoms): 668 to 1,069 s each on 16 vCPUs (AMD EPYC, Intel Xeon).", "r²SCAN response to a field in VASP, with no result, 2 runs: 151 to 9,071 s each on 16 vCPUs (AMD EPYC)."]}